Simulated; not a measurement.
{"reaction": "[Fe(C₆H₄O₂)(H₂O)₄] ⇌ [Fe(C₆H₄O₂)(OH)(H₂O)₂]⁻ + H₂O + H⁺", "what": "Loss of a proton from Fe(II) with 1 × catecholate, at a net charge of 0", "ligand": {"name": "catecholate", "as_a_neutral_molecule": "C₆H₆O₂", "SMILES_without_its_movable_protons,_and_with_its_donors_numbered": "[O-:1]c1ccccc1[O-:2]"}, "about": "An equilibrium in water at 25 °C and infinite dilution, of the sort that decides what wet etches, cleans and polishes dissolve and keep in solution. A complex here has one central atom, and is given in its lowest form found, with whatever number of bound waters that has. Ions and ligands are crossed to fill series, so many of these species would really precipitate, polymerise or react further, or form too slowly to be seen, and none of that is considered.", "series": ["Loss of a proton from M(II) with 1 × catecholate, at a net charge of 0", "Loss of a proton from Fe(II) with 1 × L, at a net charge of 0", "Loss of a proton from Fe(II) with n × catecholate, at a net charge of +2 − 2n", "Loss of a proton from Fe(II) with 1 × catecholate, at a net charge of q"], "method": {"solvent": "There are two models of the water, both inside a continuum. The fuller one gives each solute 12 explicit outer waters, beyond any that are bound to its centre. The other has no outer waters. The continuum has no hydrogen bonds, and hydrates small or highly charged ions too weakly, so without outer waters a reaction that neutralises charge is often too favourable by many powers of ten.", "structures": "The learned potential OrbMol-v2, with a cheap continuum and corrections from DFT, searched the number of bound waters, the donors, the protons' places, the shape and the conformation. The lowest forms were then relaxed in B3LYP-D4 by PySCF, in C-PCM water with SMD's radii, with def2-SVP on H to F, def2-TZVP on heavier atoms (less the main groups' f functions), and diffuse functions on N, chalcogens and halogens. They were ranked by their free energy in ωB97M-V, the main method, less 8 kJ/mol for each bound water, which is our estimate of its gain from outer waters. The lowest was given outer waters, as were any close second and any likely form with one or two more bound waters, which may last only among outer ones. The lowest of those was then taken, by that method and the potential's vibrations, or by DFT's own where those were in doubt. It's used in every method. The model with no outer waters uses the form from which that cluster was begun, which needn't be its own lowest. Except under its clusters, a species is described below as it is with no outer waters.", "outer_waters": "The learned potential searched about 250 arrangements of the outer waters on that form, and B3LYP-D4 relaxed the whole of the likeliest cluster in which the solute keeps its protons and ligands. Its vibrations are from one-sided differences of DFT's forces, less the potential's estimate of their anharmonic error. A solute X has the chemical potential of X(H₂O)₁₂, less that of (H₂O)₁₂ at a twelfth of the liquid's concentration. One minimum so stands for the liquid's many arrangements. Bound waters may come off as it relaxes, which leaves more than 12 outer ones, and those further ones are subtracted at water's own chemical potential. The solute's conformation isn't searched again among the waters, so it may keep an inner hydrogen bond that they would really open. A free ligand, or an ion with only water's ligands, usually has the mean of two or three independent searches. Any CCSD(T) value with outer waters is ωB97M-V's, plus what CCSD(T) changes in the reaction without them, in which each proton is for this counted as H₃O⁺ less H₂O. There is none if a species has another form among the waters.", "free_energies": "All methods share the terms for nuclear motion: a rigid rotor with B3LYP-D4's unscaled harmonic vibrations, from differences of its forces, with Grimme's free-rotor entropy for modes under about 100 cm⁻¹. Small imaginary wavenumbers, which waters' nearly free turns often give, count as real. The terms include the spin's multiplicity and the symmetry number, which for a complex and its clusters is that of its donors on the nearest ideal polyhedron, halved if it's chiral and its ligand isn't. A linear complex has the whole molecule's, if that is larger. Other forms, conformers and orbital degeneracy aren't counted. Solutes are at 1 mol/L, and water is the pure liquid.", "stand_ins": "So it searched again, with a closed-shell element standing in for the centre, for the forms and outer waters of [Fe(C₆H₄O₂)(OH)(H₂O)₂]⁻. DFT relaxed both results with the real element, and the second was taken if it was clearly lower or a new form.", "energies": "Final energies are single points by PySCF, in the def2-TZVPD basis with density fitting, in SMD's continuum of water at 25 °C, with SMD18's radii for Br and I and at least 2 Å for each metal. Elements past Kr have def2's scalar-relativistic core potentials, and there is no other relativity, no spin–orbit coupling and no counterpoise correction. The second continuum is C-PCM, with 1.2 times the van der Waals radii (1.32 Å for H, and at least 2.4 Å for metals) and no surface tensions. The values in a vacuum are on the same structures. There most ions with two or more negative charges don't bind their last electrons, which only the basis holds in. Open shells are unrestricted. Several fillings of the centre's open shell were tried where its levels lie close.", "water": "With outer waters, a water molecule's chemical potential is the step from (H₂O)₁₂ to (H₂O)₁₃, by the means of about 16 searches of each. Without them, it's that of one molecule in the continuum, at 55.34 mol/L.", "protons": "With outer waters, the proton's chemical potential is calculated, as the step from (H₂O)₁₂ to H⁺(H₂O)₁₂. Without them it isn't calculated: its hydration free energy is −1112.5 kJ/mol, which Tissandier and colleagues derived from measurements (as given by Kelly, Cramer and Truhlar, J. Phys. Chem. B 111, 408).", "properties": "Charges, spins and Wiberg's bond orders are of ωB97M-V's orbitals in SMD, in intrinsic atomic orbitals that are built on the free atoms' Hartree–Fock orbitals. The frontier levels are that calculation's too, where the lowest empty one is often a diffuse state, and the dipole is about the centre of mass.", "tests": "Of 464 species that were searched again with twice the starts, 13 came out over 14 kJ/mol lower with outer waters, which is 2.5 powers of ten in a constant, and 13 as much higher. The largest fall was 25 kJ/mol. Of 925 searches of outer waters on ions that had several, 1 ended over 25 kJ/mol above their middle one, or the lower of two. Such a stray is left out, but wouldn't be noticed in a complex with a ligand, which nearly always has only one. In 189 reactions with no outer waters, ωB97M-V/def2-QZVPPD was 2.9 kJ/mol from the main method on average (4.2% of their free energies' mean size). In 189 reactions with no outer waters, ωB97M-V by Psi4 was 0.9 kJ/mol from the main method on average (1.3% of their free energies' mean size).", "runs": "The runs below include those on rival forms, whose warnings needn't apply to the forms that are used."}, "results": [{"model": "with 12 outer waters", "equation": "[Fe(C₆H₄O₂)(H₂O)₄] ⇌ [Fe(C₆H₄O₂)(OH)(H₂O)₂]⁻ + H₂O + H⁺", "known_error": "Against 183 pKa values of complexes and oxoacids that were measured, or follow from measured constants, ωB97M-V's values with 12 outer waters were 1.6 powers of ten off on average (26% of their mean size), with a mean error of −0.3. The other methods' average misses were: PBE0-D3(BJ) 2.2, r²SCAN-D4 2.6, CCSD(T) 2.1 (on 81). Between like-charged cases that differ only in the ion or the ligand, the 1548 changes were off by 55% of their measured mean size, and 90% of the 1221 of a power of ten or more had the right sign. Within one oxidation state, the 563 changes were off by 80% of their measured mean size, and 85% of the 362 of a power of ten or more had the right sign. The check of ωB97M-V, whose marks were 2 powers of ten, 50% and 85%, was missed. For the 50 with this case's charges, the mean error was −1.0, with a standard deviation of 2.2. Too few have this ion or this ligand to give an error for those.", "scatter": "Independent searches of one solute's outer waters scatter by about 6 kJ/mol, which here is a standard deviation of about 1.4 in the value.", "pKa": {"ωB97M-V": 11.2, "PBE0-D3(BJ)": 8.3, "r²SCAN-D4": 8.2}, "agreement": "The 3 methods agree in sign, and span 3.0, or 27% of ωB97M-V's value. They share the structures and the model of the water, whose errors aren't in that spread."}, {"model": "with no outer waters", "equation": "[Fe(C₆H₄O₂)(H₂O)₄] ⇌ [Fe(C₆H₄O₂)(OH)(H₂O)₂]⁻ + H₂O + H⁺", "known_error": "Against 184 pKa values of complexes and oxoacids that were measured, or follow from measured constants, ωB97M-V's values with no outer waters were 3.7 powers of ten off on average (61% of their mean size), with a mean error of −1.6. The other methods' average misses were: PBE0-D3(BJ) 3.7, r²SCAN-D4 3.6, LC-ωPBE-D3(BJ) 3.8, CCSD(T) 4.3 (on 98). Between like-charged cases that differ only in the ion or the ligand, the 1583 changes were off by 91% of their measured mean size, and 87% of the 1256 of a power of ten or more had the right sign. Within one oxidation state, the 564 changes were off by 118% of their measured mean size, and 85% of the 363 of a power of ten or more had the right sign. The check of ωB97M-V, whose marks were 2 powers of ten, 50% and 85%, was missed. For the 51 with this case's charges, the mean error was −1.4, with a standard deviation of 3.9. Too few have this ion or this ligand to give an error for those.", "pKa": {"ωB97M-V": 9.8, "PBE0-D3(BJ)": 12.0, "r²SCAN-D4": 11.1, "LC-ωPBE-D3(BJ)": 11.7}, "agreement": "The 4 methods agree in sign, and span 2.2, or 22% of ωB97M-V's value. They share the structures and the model of the water, whose errors aren't in that spread.", "in_another_continuum": {"ωB97M-V in C-PCM": 10.6}}], "free_energy's_parts_kJ_per_mol": {"ωB97M-V energy in a vacuum": 1375.6, "ωB97M-V SMD solvation": -126.8, "the protons' cited hydration": -1112.5, "B3LYP-D4 nuclear motion, with spin and symmetry": -80.2, "total with no outer waters": 56.1, "ωB97M-V change to the model with outer waters": 7.9, "total with 12 outer waters": 63.9}, "species": [{"species": "[Fe(C₆H₄O₂)(H₂O)₄]", "spin": "quintet", "spins_tried": ["quintet"], "ωB97M-V_⟨S²⟩": 6.006, "coordination_number": 6, "shape": "octahedral", "opposite_each_other": ["H₂O and H₂O", "H₂O and phenolic O of C₆H₄O₂", "H₂O and phenolic O of C₆H₄O₂"], "bonds_to_the_centre": [{"donor": "phenolic O of C₆H₄O₂", "B3LYP-D4_lengths_Å": [2.048, 2.057], "ωB97M-V_bond_orders": [0.26, 0.25]}, {"donor": "H₂O", "B3LYP-D4_lengths_Å": [2.2, 2.218, 2.232, 2.249], "ωB97M-V_bond_orders": [0.14, 0.13, 0.13, 0.12]}], "ωB97M-V_charges_e": {"Fe": 1.39, "C₆H₄O₂": -1.69, "H₂O, on average": 0.07}, "ωB97M-V_spin_on_the_centre": 3.76, "most_positive_proton": {"on": "O", "ωB97M-V_charge_e": 0.43, "B3LYP-D4_bond_length_Å": 0.971}, "ωB97M-V_levels_eV": {"highest filled": -6.963, "lowest empty": 0.54}, "ωB97M-V_dipole_D": 19.39, "ωB97M-V_SMD_solvation_energy_kJ_per_mol": -261.9, "B3LYP-D4_zero_point_energy_kJ_per_mol": 476.2, "symmetry_number": 2, "searched": {"relaxations by the learned potential": 528, "constitutions ranked by DFT": 65, "forms that DFT began to relax": 16}, "other_forms": [{"form": "[Fe(C₆H₄O₂)(H₂O)₃]", "spin": "quintet", "shape": "trigonal bipyramidal", "donors": {"phenolic O of C₆H₄O₂": 2, "H₂O": 3}, "free_energy_above_it_with_no_outer_waters_kJ_per_mol": {"ωB97M-V": 4.3, "PBE0-D3(BJ)": 0.3, "r²SCAN-D4": 6.0, "LC-ωPBE-D3(BJ)": -1.7}}, {"form": "[Fe(C₆H₅O₂)(OH)(H₂O)₂]", "spin": "quintet", "shape": "trigonal bipyramidal", "donors": {"phenolic O of C₆H₅O₂": 1, "phenolic OH of C₆H₅O₂": 1, "OH": 1, "H₂O": 2}, "the_ligands'_movable_protons_are_on": {"phenolic O, bound to the centre": 1}, "free_energy_above_it_with_no_outer_waters_kJ_per_mol": {"ωB97M-V": 5.4, "PBE0-D3(BJ)": 4.7, "r²SCAN-D4": 10.9, "LC-ωPBE-D3(BJ)": -1.0}}], "B3LYP-D4_harmonic_wavenumbers_cm⁻¹": "30 48 59 70 84 90 100 113 115 118 123 127 145 178 198 204 248 253 257 299 314 326 345 347 366 449 470 473 482 494 499 512 585 596 613 747 758 797 857 871 926 967 1040 1103 1139 1229 1284 1286 1357 1467 1514 1576 1580 1581 1583 1603 1608 3149 3154 3165 3179 3756 3757 3758 3759 3831 3832 3834 3835", "B3LYP-D4_atoms_Å": "Fe 0.000 0.000 0.000; O 1.692 0.724 -0.898; C 1.648 0.616 -2.229; C 2.686 1.029 -3.078; C 2.579 0.891 -4.473; C 1.426 0.336 -5.033; C 0.374 -0.085 -4.200; C 0.460 0.042 -2.804; O -0.504 -0.341 -1.965; H 3.586 1.463 -2.630; H 3.402 1.220 -5.115; H 1.335 0.226 -6.118; H -0.534 -0.522 -4.630; O 0.695 0.440 2.060; O -1.848 -0.880 0.806; O -1.092 1.940 0.163; O 0.815 -2.048 0.445; H -1.735 -1.673 1.355; H 1.394 -0.149 2.387; H -2.059 1.895 0.089; H 0.499 -2.721 -0.180; H 1.034 1.339 2.203; H 1.783 -2.084 0.378; H -0.925 2.482 0.950; H -2.413 -0.286 1.327", "its_clusters_with_outer_waters": [{"hydrogen_bonds_given_to_the_outer_waters": 8, "hydrogen_bonds_taken_from_them": 5, "ωB97M-V_charge_on_them_e": 0.04, "B3LYP-D4_bonds_to_the_centre_Å": {"phenolic O of C₆H₄O₂": [2.085, 2.132], "H₂O": [2.151, 2.178, 2.212, 2.26]}, "ωB97M-V_chemical_potential_less_that_with_no_outer_waters_kJ_per_mol": -51.8}], "the_first_cluster's_B3LYP-D4_atoms_Å": "Fe 0.000 0.000 0.000; O 1.767 0.646 -0.899; C 1.745 0.539 -2.241; C 2.724 1.109 -3.068; C 2.640 0.980 -4.465; C 1.578 0.278 -5.040; C 0.592 -0.297 -4.222; C 0.656 -0.170 -2.829; O -0.256 -0.703 -1.996; H 3.551 1.654 -2.608; H 3.411 1.430 -5.096; H 1.510 0.173 -6.126; H -0.243 -0.850 -4.661; O 0.507 0.706 1.997; O -1.949 -0.582 0.700; O -0.954 1.998 -0.456; O 0.711 -1.932 0.811; H -2.193 -1.538 0.587; H 1.376 0.332 2.266; H -1.925 1.890 -0.577; H 0.859 -2.565 0.078; H 0.557 1.687 2.047; H 1.561 -1.790 1.282; H -0.808 2.607 0.296; H -2.655 -0.063 0.254; O -2.773 -0.626 -2.857; H -1.815 -0.663 -2.572; H -3.104 -1.535 -2.689; O -1.287 -4.628 -3.171; H -0.595 -4.176 -2.622; H -1.268 -5.555 -2.889; O 0.517 -3.213 -1.677; H 1.376 -3.260 -2.122; H 0.191 -2.277 -1.843; O 0.317 3.466 -2.508; H -0.171 2.929 -1.844; H 0.873 2.815 -2.969; O 2.790 -0.816 2.273; H 3.319 -1.103 3.031; H 3.428 -0.449 1.601; O 2.240 3.198 -0.295; H 2.077 2.225 -0.472; H 1.814 3.629 -1.060; O 4.920 2.898 0.216; H 5.111 3.299 1.076; H 3.984 3.144 0.019; O -3.441 -3.281 -2.246; H -4.276 -3.712 -2.483; H -2.720 -3.839 -2.643; O 4.162 0.174 0.197; H 3.286 0.329 -0.254; H 4.537 1.077 0.287; O -2.593 -3.178 0.356; H -3.293 -3.473 0.957; H -2.981 -3.254 -0.551; O -3.477 1.049 -0.904; H -3.347 0.451 -1.694; H -4.396 1.354 -0.921; O 0.326 3.391 1.595; H 1.088 3.479 0.965; H 0.329 4.181 2.155"}, {"species": "[Fe(C₆H₄O₂)(OH)(H₂O)₂]⁻", "spin": "quintet", "spins_tried": ["quintet"], "ωB97M-V_⟨S²⟩": 6.007, "coordination_number": 5, "shape": "distorted trigonal bipyramidal", "opposite_each_other": ["H₂O and phenolic O of C₆H₄O₂"], "bonds_to_the_centre": [{"donor": "phenolic O of C₆H₄O₂", "B3LYP-D4_lengths_Å": [2.02, 2.118], "ωB97M-V_bond_orders": [0.27, 0.21]}, {"donor": "OH", "B3LYP-D4_lengths_Å": [1.951], "ωB97M-V_bond_orders": [0.36]}, {"donor": "H₂O", "B3LYP-D4_lengths_Å": [2.199, 2.294], "ωB97M-V_bond_orders": [0.14, 0.11]}], "ωB97M-V_charges_e": {"Fe": 1.36, "C₆H₄O₂": -1.71, "OH": -0.79, "H₂O, on average": 0.07}, "ωB97M-V_spin_on_the_centre": 3.74, "most_positive_proton": {"on": "O", "ωB97M-V_charge_e": 0.429, "B3LYP-D4_bond_length_Å": 0.971}, "ωB97M-V_levels_eV": {"highest filled": -6.875, "lowest empty": 0.733}, "ωB97M-V_dipole_D": 9.17, "ωB97M-V_SMD_solvation_energy_kJ_per_mol": -358.0, "B3LYP-D4_zero_point_energy_kJ_per_mol": 381.0, "symmetry_number": 0.5, "searched": {"relaxations by the learned potential": 352, "constitutions ranked by DFT": 44, "forms that DFT began to relax": 18}, "other_forms": [{"form": "[Fe(C₆H₄O₂)(OH)(H₂O)]⁻", "spin": "quintet", "shape": "tetrahedral", "donors": {"phenolic O of C₆H₄O₂": 2, "OH": 1, "H₂O": 1}, "free_energy_above_it_with_no_outer_waters_kJ_per_mol": {"ωB97M-V": 1.1, "PBE0-D3(BJ)": -4.9, "r²SCAN-D4": -2.2, "LC-ωPBE-D3(BJ)": -6.8}}, {"form": "[Fe(C₆H₄O₂)(OH)]⁻", "spin": "quintet", "shape": "trigonal planar", "donors": {"phenolic O of C₆H₄O₂": 2, "OH": 1}, "free_energy_above_it_with_no_outer_waters_kJ_per_mol": {"ωB97M-V": 8.6, "PBE0-D3(BJ)": -0.2, "r²SCAN-D4": 0.1, "LC-ωPBE-D3(BJ)": -4.0}}], "B3LYP-D4_harmonic_wavenumbers_cm⁻¹": "28 48 67 94 95 100 127 134 148 181 184 198 237 248 260 302 316 349 444 462 463 471 478 519 582 585 600 613 746 759 796 857 872 924 966 1041 1103 1139 1229 1278 1291 1356 1466 1512 1573 1579 1603 1609 3148 3153 3164 3178 3758 3764 3817 3837 3838", "B3LYP-D4_atoms_Å": "Fe 0.000 0.000 0.000; O 0.572 0.447 -1.886; C 1.148 -0.579 -2.527; C 1.548 -0.518 -3.869; C 2.151 -1.623 -4.499; C 2.355 -2.803 -3.781; C 1.959 -2.885 -2.433; C 1.357 -1.793 -1.783; O 0.972 -1.811 -0.510; H 1.383 0.413 -4.422; H 2.456 -1.551 -5.547; H 2.821 -3.669 -4.261; H 2.117 -3.808 -1.866; O -1.631 -0.525 0.932; O 1.597 0.479 1.433; O -0.529 2.212 0.296; H -1.760 -1.483 0.975; H 1.406 1.118 2.139; H 0.251 2.785 0.368; H 2.005 -0.283 1.874; H -1.037 2.583 -0.443", "forms_compared_with_outer_waters": {"about": "Each is from its own search, and as DFT left it. Their free energies are by ωB97M-V and the learned potential's vibrations, and are unsure by about 10 kJ/mol. ", "forms": [{"form": "[Fe(C₆H₄O₂)(OH)(H₂O)₂]⁻", "spin": "quintet", "shape": "trigonal bipyramidal", "donors": {"phenolic O of C₆H₄O₂": 2, "OH": 1, "H₂O": 2}, "free_energy_kJ_per_mol": 0}, {"form": "[Fe(C₆H₄O₂)(OH)(H₂O)₃]⁻", "spin": "quintet", "shape": "octahedral", "donors": {"phenolic O of C₆H₄O₂": 2, "OH": 1, "H₂O": 3}, "free_energy_kJ_per_mol": 7}]}, "its_clusters_with_outer_waters": [{"hydrogen_bonds_given_to_the_outer_waters": 5, "hydrogen_bonds_taken_from_them": 7, "ωB97M-V_charge_on_them_e": -0.34, "B3LYP-D4_bonds_to_the_centre_Å": {"phenolic O of C₆H₄O₂": [2.049, 2.173], "OH": [1.99], "H₂O": [2.121, 2.217]}, "ωB97M-V_chemical_potential_less_that_with_no_outer_waters_kJ_per_mol": -60.0}], "the_first_cluster's_B3LYP-D4_atoms_Å": "Fe 0.000 0.000 0.000; O 0.835 0.219 -1.858; C 1.174 -0.947 -2.458; C 1.681 -1.002 -3.761; C 2.040 -2.232 -4.335; C 1.893 -3.412 -3.602; C 1.391 -3.367 -2.292; C 1.031 -2.146 -1.702; O 0.582 -2.046 -0.442; H 1.796 -0.071 -4.322; H 2.434 -2.260 -5.355; H 2.170 -4.374 -4.043; H 1.281 -4.283 -1.704; O -1.823 -0.348 0.719; O 1.330 0.062 1.651; O -0.268 2.195 0.167; H -2.025 -1.296 0.658; H 1.688 0.896 2.045; H 0.570 2.707 0.076; H 2.053 -0.606 1.584; H -0.903 2.549 -0.511; O 2.878 -2.081 0.994; H 2.021 -2.212 0.509; H 3.477 -1.735 0.294; O -1.949 0.295 3.280; H -1.938 0.034 2.306; H -2.885 0.354 3.518; O -0.769 2.761 2.837; H -0.700 2.648 1.862; H -1.197 1.918 3.121; O 3.142 1.464 -1.520; H 2.242 1.048 -1.684; H 3.433 1.796 -2.383; O -3.424 0.612 -1.111; H -4.334 0.637 -0.781; H -2.856 0.270 -0.344; O 4.358 -1.036 -1.163; H 3.948 -1.544 -1.881; H 3.985 -0.130 -1.274; O 2.193 3.408 0.107; H 2.330 4.297 -0.253; H 2.645 2.780 -0.514; O 2.012 2.474 2.731; H 2.166 2.921 1.870; H 1.056 2.633 2.914; O -1.784 -3.174 -0.294; H -1.739 -4.140 -0.270; H -0.834 -2.850 -0.314; O -2.634 -1.709 -2.554; H -2.967 -0.893 -2.124; H -2.364 -2.280 -1.802; O -2.061 2.923 -1.717; H -1.482 2.639 -2.465; H -2.643 2.143 -1.546; O -0.285 1.936 -3.564; H 0.169 1.308 -2.932; H 0.405 2.556 -3.843"}], "run_times": ["a search by a learned potential (OrbMol-v2, with a cheap continuum), with single points by B3LYP-D4 in C-PCM water in PySCF, 2 runs (3 to 28 atoms): 18 to 1,478 s each on 8 vCPUs (AMD EPYC, Intel Xeon).", "relaxation of the likeliest forms by B3LYP-D4 in C-PCM water, in PySCF, 5 runs (25 to 28 atoms): 818 to 2,322 s each on 16 vCPUs (AMD EPYC, Intel Xeon).", "a search by a learned potential (OrbMol-v2, with a cheap continuum), with single points and forces by B3LYP-D4 in C-PCM water in PySCF, 3 runs (27 to 28 atoms): 1,398 to 2,047 s each on 8 vCPUs (AMD EPYC, Intel Xeon).", "relaxation of the likeliest forms by B3LYP-D4 in C-PCM water, in PySCF (3 atoms): 17 s on 4 vCPUs (AMD EPYC).", "vibrations by B3LYP-D4 in C-PCM water, in PySCF (3 atoms): 5 s on 4 vCPUs (AMD EPYC).", "def2-TZVPD single points in PySCF, in four functionals in SMD water, and in ωB97M-V also in C-PCM and a vacuum, 12 runs (3 to 25 atoms): 11 to 1,914 s each on 4 vCPUs (AMD EPYC, Intel Xeon).", "def2-TZVPD single points in PySCF, in four functionals in SMD water, and in ωB97M-V also in C-PCM and a vacuum, 2 runs (28 atoms): 979 to 1,264 s each on 8 vCPUs (AMD EPYC, Intel Xeon).", "vibrations by B3LYP-D4 in C-PCM water, in PySCF, 6 runs (15 to 25 atoms): 199 to 1,373 s each on 16 vCPUs (AMD EPYC, Intel Xeon).", "relaxation of the likeliest forms by B3LYP-D4 in C-PCM water, in PySCF (22 atoms): 278 s on 8 vCPUs (AMD EPYC).", "a search of outer waters by a learned potential (OrbMol-v2, with a cheap continuum), 3 runs (57 to 61 atoms): 1,406 to 1,549 s each on 32 vCPUs (AMD EPYC).", "relaxation with outer waters by B3LYP-D4 in C-PCM water, in PySCF, 5 runs (57 to 61 atoms): 1,354 to 1,847 s each on 32 vCPUs (AMD EPYC, Intel Xeon).", "vibrations with outer waters by B3LYP-D4 in C-PCM water, in PySCF, 9 runs (57 to 61 atoms): 1,666 to 3,255 s each on 32 vCPUs (AMD EPYC, Intel Xeon).", "def2-TZVPD single points in PySCF, in three functionals in SMD water, 3 runs (57 to 61 atoms): 1,174 to 1,580 s each on 32 vCPUs (AMD EPYC, Intel Xeon).", "a search by a learned potential (OrbMol-v2, with a cheap continuum and a closed-shell stand-in for the centre), with single points and forces by B3LYP-D4 in C-PCM water in PySCF (27 atoms): 1,343 s on 8 vCPUs (AMD EPYC).", "a search for forms with more bound waters by a learned potential (OrbMol-v2, with a cheap continuum), with single points by B3LYP-D4 in C-PCM water in PySCF (24 atoms): 177 s on 8 vCPUs (AMD EPYC).", "a search of outer waters by a learned potential (OrbMol-v2, with a cheap continuum), with a closed-shell stand-in for the centre, 2 runs (57 to 60 atoms): 2,232 to 2,554 s each on 32 vCPUs (AMD EPYC)."]}